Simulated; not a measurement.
{"formula": "Cd4ZnS5", "space_group": "R3m", "property": "point defect", "of": {"defect": "interstitial H"}, "method": {"name": "r²SCAN supercell at one k-point, searched from several starting structures in PBEsol, corrected for its size, and set against HSE06's band edges", "program": "VASP 6.6.1, with our DFT code for the band edges and the permittivity, and pydefect 0.10.1 for the correction", "known_error": "Hydrogen's levels were 0.07 eV from measured ones on average in eight semiconductors; formation energies were 0.5 eV off for Schottky and Frenkel pairs, nearly all in halides, and a like calculation of neutral oxygen vacancies was 0.8 eV off."}, "notes": ["Charges from +1 to −1 were calculated, in a supercell of 70 atoms whose images lie 10.8 Å apart. There, at one mean-value k-point, away from Γ, VASP relaxed eleven defect structures with PBEsol, and then, with r²SCAN, the best at each charge that the defect held. A relaxation stops, often at its first step in the second functional, once it is predicted to gain under 4 meV more in the first or 8 meV in the second, and that gain is counted. One that runs out of steps may have up to 50 meV left. The size correction (after Kumagai and Oba) uses a static permittivity of 8.9 to 9.4 by axis.", "H₂ is taken as no richer than at 1000 K and 1 bar, and all else is at 0 K. Steam and hydrogen's other gaseous compounds are counted only as solids at 0 K, so in a crystal that hydrogen reduces easily the true formation energy is higher.", "Only its likeliest places were calculated, so a lower one may have been missed. Only the nearest neighbours are listed, so longer bonds may be left out.", "The remaining notes are on the crystal's structure and ground state.", "The gap in r²SCAN is typically 20 to 30% too narrow, by our tests."], "values": {"host_band_gap_eV": 2.2, "stable_charges": [1, -1], "transition_levels": [{"charges": "+1/-1", "above_valence_band_eV": 1.79, "below_conduction_band_eV": 0.4}], "formation_energy_with_fermi_level_at_valence_band_top_eV": {"+1": 0.16, "-1": 3.75}, "formation_energy_with_fermi_level_in_mid_gap_eV": 1.26, "growth_for_these_energies": {"favours_the_defect": "most", "chemical_potentials_from_elements_at_0_K_eV": {"H": -0.71}, "in_equilibrium_with": ["H₂ gas at 1000 K and 1 bar"]}}, "structure": {"cell": {"a": 4.078, "c": 50.371}, "sites": [["Cd", "3a", 0, 0, 0], ["Cd", "3a", 0, 0, 0.1963], ["Cd", "3a", 0, 0, 0.4019], ["Cd", "3a", 0, 0, 0.5981], ["Zn", "3a", 0, 0, 0.7988], ["S", "3a", 0, 0, 0.0503], ["S", "3a", 0, 0, 0.2465], ["S", "3a", 0, 0, 0.4524], ["S", "3a", 0, 0, 0.6484], ["S", "3a", 0, 0, 0.8449]], "relaxed_in": "r²SCAN", "starting_structure": "a calculated one from the Alexandria database"}, "ground_state": {"method": "r²SCAN", "program": "our DFT code", "energy_above_hull_meV_per_atom": 24, "magnetic_order": "none"}, "notes_on_the_results": {"notes": ["Aligned by the mean electrostatic potential, HSE06's valence-band top lies 0.39 eV below r²SCAN's, and its conduction-band bottom 0.20 eV above r²SCAN's, whose gap is 1.61 eV with the supercell's settings. Unless it is said below, a deep level stays put while those edges move, so its depth changes by that edge's shift.", "The level (+1/−1) takes more than one electron at once (negative U), and there the charge 0 lies 0.37 eV higher by a hydrogen-like estimate.", "At a charge of +1, it has 1 S at 1.35 Å. At a charge of −1, it has 1 Zn at 1.66 Å."]}, "run_times": {"this_property": ["Our DFT code, r²SCAN single point (10 atoms, 49 k-points): 5 s on 4 vCPUs (AMD EPYC 9R45).", "Our DFT code, HSE06 single point (10 atoms, 49 k-points): 45 s on 16 vCPUs (AMD EPYC).", "Our DFT code, r²SCAN single point with band energies (10 atoms, 100 k-points, bands at 4 k-points): 14 s on 4 vCPUs (Intel Xeon 6975P-C).", "Our DFT code, r²SCAN DFPT Γ-point phonons, permittivity and Born charges with their ground state (10 atoms, 100 k-points, further k-points of its own for the field's response): 55 s on 16 vCPUs (AMD EPYC).", "pydefect, finite-size charge corrections, 11 runs: 2 to 3 s each on 4 vCPUs (Intel Xeon), summing to 23 s.", "Its runs, timed or not, include those on the perfect crystal, and any on an element, but not those behind its hull of competing phases."]}}